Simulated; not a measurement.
{"formula": "C12H12Br2N2Zn", "space_group": "P-1", "property": "spin–orbit splittings at the band edges", "method": {"name": "r²SCAN with spin–orbit coupling", "program": "dft", "known_error": "In our tests on 11 semiconductors with no atom heavier than tellurium, r²SCAN's split-off energies were typically 5% under the measured ones (in Carrier and Wei, arXiv:cond-mat/0403409), while its gaps are usually too narrow, and its spin splittings have had only one test against measurement (Sakano et al., arXiv:1205.3005)."}, "notes": ["The bands, and so the gap, were made self-consistent with spin–orbit coupling, with no atom moved.", "The crystal has an inversion, which with time reversal keeps every level twofold, so no band's spins are split.", "Coordinates of k are in the reciprocal axes of the conventional cell.", "The remaining notes are on the crystal's structure and ground state.", "The gap in r²SCAN+rVV10 is typically 20 to 30% too narrow, by our tests."], "structure": {"cell": {"a": 5.506, "b": 8.812, "c": 13.839, "alpha": 89.63, "beta": 97.52, "gamma": 94.5}, "sites": [["N", "2i", 0.1389, 0.3176, 0.1668], ["N", "2i", 0.2352, 0.6161, 0.3183], ["H", "2i", -0.0036, 0.461, 0.3784], ["H", "2i", -0.0004, 0.79, 0.7172], ["H", "2i", 0.0643, 0.7341, 0.0705], ["H", "2i", 0.1406, 0.9425, 0.5937], ["H", "2i", 0.2089, 0.3442, 0.5414], ["H", "2i", 0.251, 0.4148, 0.0421], ["H", "2i", 0.2607, 0.079, 0.5155], ["H", "2i", 0.2761, 0.9961, 0.3421], ["H", "2i", 0.3242, 0.9475, 0.8183], ["H", "2i", 0.3183, 0.0049, 0.0747], ["H", "2i", 0.4576, 0.7853, 0.2638], ["H", "2i", 0.5183, 0.8614, 0.068], ["Zn", "2i", 0.3924, 0.4498, 0.2549], ["C", "2i", 0.0199, 0.7818, 0.796], ["C", "2i", 0.0161, 0.8432, 0.4069], ["C", "2i", 0.0611, 0.3098, 0.5836], ["C", "2i", 0.053, 0.5808, 0.3717], ["C", "2i", 0.0566, 0.7511, 0.9925], ["C", "2i", 0.0921, 0.034, 0.5427], ["C", "2i", 0.1195, 0.3329, 0.0695], ["C", "2i", 0.2015, 0.8699, 0.8536], ["C", "2i", 0.2061, 0.8788, 0.3508], ["C", "2i", 0.2231, 0.8557, 0.9547], ["C", "2i", 0.3096, 0.7633, 0.3079], ["C", "2i", 0.4141, 0.9444, 0.0238], ["Br", "2i", 0.3413, 0.4258, 0.8462], ["Br", "2i", 0.4722, 0.7116, 0.614]], "relaxed_in": "r²SCAN+rVV10", "starting_structure": "a measured one from the Crystallography Open Database"}, "values": {"r²SCAN_gap_without_the_coupling_eV": 3.75, "r²SCAN_gap_with_the_coupling_eV": 3.68, "valence_top_at": "zone-boundary point k = (0, 0.5, 0)", "conduction_bottom_at": "zone-boundary point k = (0, 0.5, −0.5)", "valence_spin_splitting_meV": 0, "valence_spin_splitting_coefficient_α_eV_Å": 0, "conduction_spin_splitting_meV": 0, "conduction_spin_splitting_coefficient_α_eV_Å": 0}, "ground_state": {"method": "r²SCAN+rVV10", "program": "dft", "energy_above_hull_meV_per_atom": 161, "magnetic_order": "none"}, "notes_on_the_results": {"notes": ["Without the coupling, the conduction edge at the zone-boundary point k = (0, 0.5, −0.5) has three levels within 247 meV. With it, the second pair of levels there lies 228 meV higher than the first, and the third 247 meV higher. The closest fit to one threefold level has a split-off energy of 2.2 meV. That doesn't count as a value, since unrelated levels can fit so small an energy by chance.", "Without the coupling, the valence edge isn't a threefold level that lies clear of the other bands, so it gets no split-off energy."]}, "run_times": {"this_property": ["r²SCAN single point, 2 runs (58 atoms): 15 s (16 k-points) and 17 s (60 k-points) on 16 vCPUs (AMD EPYC).", "r²SCAN single point with band energies, 3 runs (58 atoms, 16 k-points): from 15 s (bands at 30 k-points) to 24 s (bands at 81 k-points) on 16 vCPUs (AMD EPYC), summing to 59 s.", "r²SCAN+SOC single point with band energies (58 atoms, 16 k-points, with a search for the band edges over many further k-points): 39 s on 16 vCPUs (AMD EPYC).", "Together these used 35 vCPU-minutes."]}}